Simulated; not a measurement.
{"formula": "Rb2PbI2F2", "space_group": "I4/mmm", "property": "spin–orbit splittings at the band edges", "method": {"name": "r²SCAN with spin–orbit coupling", "program": "dft", "known_error": "In our tests on 11 semiconductors with no atom heavier than tellurium, r²SCAN's split-off energies were typically 5% under the measured ones (in Carrier and Wei, arXiv:cond-mat/0403409), while its gaps are usually too narrow, and its spin splittings have had only one test against measurement (Sakano et al., arXiv:1205.3005)."}, "notes": ["The bands, and so the gap, were made self-consistent with spin–orbit coupling, with no atom moved.", "The crystal has an inversion, which with time reversal keeps every level twofold, so no band's spins are split.", "Coordinates of k are in the reciprocal axes of the conventional cell.", "The remaining notes are on the crystal's structure and ground state.", "Without spin–orbit coupling, the gap in r²SCAN+rVV10 of a halide of Tl or Pb is typically about 10% too narrow.", "With spin–orbit coupling a gap in r²SCAN+rVV10 is usually too narrow, so it needn't be nearer the real one than the gap without."], "values": {"r²SCAN_gap_without_the_coupling_eV": 3.38, "r²SCAN_gap_with_the_coupling_eV": 2.49, "valence_top_at": "zone-boundary point k = (0.5, 0.5, 0)", "conduction_bottom_at": "zone-boundary point k = (0.5, 0.5, 0)", "valence_spin_splitting_meV": 0, "valence_spin_splitting_coefficient_α_eV_Å": 0, "conduction_spin_splitting_meV": 0, "conduction_spin_splitting_coefficient_α_eV_Å": 0}, "structure": {"cell": {"a": 4.899, "c": 18.137}, "sites": [["Rb", "4e", 0, 0, 0.3858], ["Pb", "2a", 0, 0, 0], ["I", "4e", 0, 0, 0.1764], ["F", "4c", 0, 0.5, 0]], "relaxed_in": "r²SCAN+rVV10", "starting_structure": "a calculated one from the Alexandria database"}, "ground_state": {"method": "r²SCAN+rVV10", "program": "dft", "energy_above_hull_meV_per_atom": 48, "magnetic_order": "none"}, "notes_on_the_results": {"notes": ["Without the coupling, the conduction edge at the zone-boundary point k = (0.5, 0.5, 0) has three levels within 821 meV. With it, the second pair of levels there lies 1.33 eV higher than the first, and the third 1.83 eV higher. The closest fit to one threefold level has a split-off energy of 1.48 eV. That doesn't count as a value, since levels so far apart may be unrelated, and fit by chance.", "Without the coupling, the valence edge isn't a threefold level that lies clear of the other bands, so it gets no split-off energy."]}, "run_times": {"this_property": ["r²SCAN single point, 2 runs (7 atoms): 9 s (75 k-points) and 11 s (243 k-points) on 4 vCPUs (Intel Xeon).", "r²SCAN single point with band energies, 3 runs (7 atoms, 75 k-points): from 9 s (bands at 10 k-points) to 13 s (bands at 51 k-points) on 4 vCPUs (Intel Xeon), summing to 33 s.", "r²SCAN+SOC single point with band energies (7 atoms, 75 k-points, with a search for the band edges over many further k-points): 9 s on 16 vCPUs (Intel Xeon).", "Together these used 5.9 vCPU-minutes."]}}